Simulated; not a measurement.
{"formula": "K2O2", "space_group": "Cmce", "property": "relaxed structure and ground state", "method": {"name": "r²SCAN", "program": "VASP 6.6.1", "in_general": "The crystal is relaxed with density functional theory in VASP, a plane-wave PAW code, using r²SCAN, a meta-GGA functional, with spin. DFT starts from a learned potential's guess (PET-MAD or PET-OMat) where that lies near the starting structure, and from the starting structure too where the guess goes far. A few collinear magnetic orders are tried wherever a moment survives, and the relaxation keeps the starting symmetry unless such an order lowers it. All this is at 0 K, for perfectly ordered crystals, without zero-point energy, spin–orbit coupling, a Hubbard U or long-range dispersion forces. VASP gives the energies, forces and stresses, and our own optimiser moves the atoms and the cell, with the stress corrected for the finite cutoff."}, "notes": ["Its formula, as written here, counts as 2 formula units."], "structure": {"cell": {"a": 6.692, "b": 6.956, "c": 6.451}, "sites": [["K", "8e", 0.25, 0.1589, 0.25], ["O", "8f", 0, 0.0878, 0.5688]], "relaxed_in": "r²SCAN", "starting_structure": "a measured one from the Crystallography Open Database", "before_relaxation": {"space_group": "Cmce", "cell": {"a": 6.736, "b": 7.001, "c": 6.479}, "sites": [["K", "8e", 0.25, 0.16, 0.25], ["O", "8f", 0, 0.088, 0.566]]}}, "values": {"volume_Å3_per_atom": 18.77, "density_g_per_cm3": 2.44, "formation_energy_eV_per_atom": -1.188, "cohesive_energy_eV_per_atom": 3.02, "band_gap_eV": 2.97, "least_direct_gap_eV": 3.04, "magnetic_order": "none"}, "measured": ["Measured at an unlisted temperature: a = 6.736 Å, b = 7.001 Å and c = 6.479 Å (Wyckoff, Crystal Structures, volume 1, 1963; COD 9008989). The relaxed volume is 1.7% smaller. In the measured cell, the relaxed fractional coordinates put every atom within 0.02 Å of its measured place."], "notes_on_the_results": {"notes": ["Relaxed K₂O₂ (its formula unit is taken as KO): space group Cmce, 8 atoms in the primitive cell, 18.77 Å³ per atom, 2.44 g/cm³", "Neighbours: K has 6 O (2 at 2.67 and 4 at 2.70 Å). O has 1 O at 1.51 Å and 6 K (2 at 2.67 and 4 at 2.70 Å). The shortest K–K distance is 3.35 Å.", "Formation energy: −1.188 eV per atom, from bcc K (space group Im-3m) and O₂ molecules.", "Cohesive energy: 3.02 eV per atom, from free atoms. The elements' own are K 0.85, O 2.81.", "Magnetism: no moments survive from a start with parallel spins.", "Band gap (r²SCAN): 2.97 eV, indirect, from the zone-boundary point k = (0, 1, 0) to a point near k = (0, 0.33, 0). The least direct gap is 3.04 eV, at a point near k = (0, 0.33, 0). Here k is in the reciprocal axes of the conventional cell."]}, "run_times": {"this_calculation": ["VASP, r²SCAN single point, 2 runs (8 atoms): 82 s (144 k-points) and 85 s (32 k-points, spin-polarised, light settings) on 4 vCPUs (AMD EPYC).", "The learned potential PET-OMat, finite-difference Hessian to precondition DFT's relaxation (8 atoms): 11 s on 4 vCPUs (AMD EPYC).", "VASP, r²SCAN relaxation (8 atoms, 32 k-points, 3 steps): 2.6 min on 4 vCPUs (AMD EPYC).", "VASP, r²SCAN single point with band energies (8 atoms, 72 k-points, bands at 104 k-points): 4.6 min on 4 vCPUs (AMD EPYC).", "Together these used 41 vCPU-minutes."]}}